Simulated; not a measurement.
{"formula": "Sr6SnO8", "space_group": "Fm-3m", "property": "point defect", "of": {"defect": "Sn on Sr's site"}, "method": {"name": "r²SCAN supercell at one k-point, searched from several starting structures in PBEsol, relaxed in VASP, given its energies by single points in our DFT code, corrected for its size, and set against HSE06's band edges", "program": "VASP 6.6.1 for the supercells' structures, with our DFT code for their energies, our DFT code for the band edges and the permittivity, and pydefect 0.10.1 for the correction", "known_error": "This sort of defect wasn't checked systematically, but donors' levels deeper than 0.1 eV were 0.4 eV from measured ones on average, and anion vacancies' 0.6 eV; formation energies were 0.5 eV off for Schottky and Frenkel pairs, nearly all in halides, and a like calculation of neutral oxygen vacancies was 0.8 eV off. All those tests but the oxygen vacancies' had VASP's energies for the supercells, and not our DFT code's. The cells weren't relaxed again in our DFT code, which would usually change the energies only slightly. A capture's relaxation and emission peak are more sensitive to that."}, "notes": ["Charges from +2 to 0 were calculated, in a supercell of 60 atoms whose images lie 10.1 Å apart. There, at one mean-value k-point, away from Γ, VASP relaxed eleven defect structures with PBEsol, and then, with r²SCAN, the best at each charge that the defect held. A relaxation stops, often at its first step in the second functional, once it is predicted to gain under 4 meV more in the first or 8 meV in the second, and that gain is counted. One that runs out of steps may have up to 50 meV left. The size correction (after Kumagai and Oba) uses a static permittivity of 12.1.", "The remaining notes are on the crystal's structure and ground state.", "The gap in r²SCAN is typically 20 to 30% too narrow, by our tests."], "caution": "Some of these results are doubtful; see the notes after them.", "structure": {"cell": {"a": 10.135}, "sites": [["Sr", "24d", 0, 0.25, 0.25], ["Sn", "4a", 0, 0, 0], ["O", "8c", 0.25, 0.25, 0.25], ["O", "24e", 0.2105, 0, 0]], "relaxed_in": "r²SCAN", "starting_structure": "a calculated one, made by putting other elements into a structure from the Materials Project or the Crystallography Open Database and relaxing it with the learned potential PET-OMat"}, "values": {"host_band_gap_eV": 3.97, "stable_charges": [2, 0], "further_charges_may_be_stable": true, "transition_levels": [{"charges": "+2/0", "above_valence_band_eV": 2.63, "below_conduction_band_eV": 1.34}], "formation_energy_with_fermi_level_at_valence_band_top_eV": {"+2": -3.89, "+1": -0.79, "0": 1.36}, "formation_energy_with_fermi_level_in_mid_gap_eV": 0.08, "growth_for_these_energies": {"favours_the_defect": "most", "chemical_potentials_from_elements_at_0_K_eV": {"Sn": 0.0, "Sr": -2.65}, "in_equilibrium_with": ["the phases into which the crystal would decompose, in its place", "elemental Sn", "solid SrO from the Materials Project", "solid Sr₂SnO₄ from the Materials Project"]}, "opposite_growth": {"chemical_potentials_from_elements_at_0_K_eV": {"Sn": -4.39, "Sr": -4.85}, "in_equilibrium_with": ["the phases into which the crystal would decompose, in its place", "O₂ gas at 1000 K and 1 bar", "solid SrO from the Materials Project", "solid Sr₂SnO₄ from the Materials Project"], "adds_to_formation_energy_eV": 2.2}, "capture_of_a_carrier": {"charge_before": 0, "captures": "hole", "zero_phonon_line_eV": 2.15, "relaxation_energy_eV": 0.99, "mean_phonon_energy_meV": 47, "huang_rhys_factor": null, "classical_barrier_to_nonradiative_capture_eV": 0.33, "emission_peak_if_radiative_eV": 1.15, "emission_width_at_300_K_eV": 0.6}}, "ground_state": {"method": "r²SCAN", "program": "our DFT code", "energy_above_hull_meV_per_atom": 31, "magnetic_order": "none"}, "notes_on_the_results": {"notes": ["Aligned by the mean electrostatic potential, HSE06's valence-band top lies 0.79 eV below r²SCAN's, and its conduction-band bottom 0.28 eV above r²SCAN's, whose gap is 2.90 eV with the supercell's settings. These values leave out spin–orbit coupling, which hardly changes the ground state's gap. Unless it is said below, a deep level stays put while those edges move, so its depth changes by that edge's shift.", "The formation energies and levels are from single points in our DFT code with r²SCAN, at the same k-point, on the structures that VASP relaxed: the perfect cell's and the defect's at charges of +2, +1 and 0. The elements' energies are our DFT code's too, as the chemical potentials are. The structures, the spins, the orbitals that decide which states count and the relaxation that follows a capture are VASP's. So are r²SCAN's own gap and band edges above, and the energy by which the perfect crystal traps a carrier, which therefore compares only roughly with the energies here.", "The level (+2/0) takes more than one electron at once (negative U), and there the charge +1 lies 0.48 eV higher.", "At a charge of +2, it has 6 O at 2.16 to 2.20 Å, where Sr had 6 O at 2.53 to 2.57 Å. At a charge of 0, it has 3 O at 2.18 to 2.28 Å, where Sr had 6 O at 2.53 to 2.57 Å (of which 3 O are now 2.88 to 3.07 Å away), and lies 0.4 Å off the site.", "These energies put the crystal 31 meV per atom above its competing phases of other formulas, so it is taken as level with them, which narrows the chemical potentials' range or fixes them.", "At a charge of 0 the defect can capture a hole from the valence-band top, which frees 2.15 eV. The atoms then move, by 6.5 amu^½ Å in mass-weighted distance, and give 0.99 eV to phonons, so the emission peaks at 1.15 eV. Of that relaxation, 0.43 eV is the correction for the cell's size, mostly for the ions' polarisation beyond it. The motion and its forces are only those within the cell. By the forces that set off that motion, the phonons' mean energy is 47 meV, and so the Huang–Rhys factor is 21. That makes the band 0.51 eV wide at half its height in the cold, and 0.60 eV at 300 K. The two states' parabolas cross 0.33 eV up, which is the classical barrier to capture without light. Any error in HSE06's gap passes into these energies. This capture is at the level (+1/0), 2.15 eV above the valence-band top and 1.82 eV below the conduction-band bottom. That isn't among the levels above, since the state at a charge of +1 misses being stable by 0.48 eV where it comes nearest. In that state, with one unpaired electron and 33% of the atoms' spin on one Sn, it has 6 O at 2.22 to 2.59 Å, where Sr had 6 O at 2.53 to 2.57 Å. Stiff modes rule the phonons' mean energy, and far softer ones the atoms' motion, so that Huang–Rhys factor can't be trusted. The hole is taken from its band's edge, though by this method it first traps itself in this crystal, by 0.61 eV, which would lower the zero-phonon line by as much. In our tests in GaN, this method's emission peaks were 0.15 to 0.9 eV too low.", "No run was made at a negative charge, since the search stops where PBEsol shows no level of the defect's own for more electrons, so such a state isn't ruled out.", "O₂ is taken as no richer than at 1000 K and 1 bar, and all else is at 0 K. With the Fermi level less than 1.95 eV above the valence-band top its energy is below zero, so it would form until it had pushed the Fermi level back.", "Only the nearest neighbours are listed, so longer bonds may be left out. HSE06 often makes so wide a gap too narrow, by a few tenths of an eV or, in the widest, by over 2 eV, so levels may lie further from one edge or both than is given, and one just inside the true gap may be missed. The edges' error also passes into the formation energies of charged states, and of those with a shallow or localised carrier."]}, "run_times": {"this_property": ["Our DFT code, r²SCAN single point (15 atoms, 4×4×4 k-mesh): 11 s on 4 vCPUs (Intel Xeon 6975P-C).", "Our DFT code, HSE06 single point (15 atoms, 4×4×4 k-mesh): 19 s on 16 vCPUs (Intel Xeon 6975P-C).", "Our DFT code, r²SCAN single point with band energies (15 atoms, 4×4×4 k-mesh, bands at 4 k-points): 7 s on 4 vCPUs (Intel Xeon Platinum 8488C).", "Our DFT code, r²SCAN DFPT Γ-point phonons, permittivity and Born charges with their ground state (15 atoms, 4×4×4 k-mesh, further k-points of its own for the field's response): 35 s on 16 vCPUs (AMD EPYC).", "pydefect, finite-size charge corrections, 10 runs: 2 to 3 s each on 4 vCPUs (AMD EPYC), summing to 29 s.", "Our DFT code, r²SCAN single point, 4 runs (60 atoms, 1 k-point): from 16 s to 36 s (spin-polarised, charged cell) on 4 vCPUs (Intel Xeon), summing to 91 s.", "Its runs, timed or not, include those on the perfect crystal, and any on an element, but not those behind its hull of competing phases."]}}